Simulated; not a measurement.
{"formula": "Sr5Fe4MoO15", "space_group": "C2/m", "property": "refractive index and optical absorption", "method": {"name": "r²SCAN+U by independent particles, moved to HSE06's gap, without excitons, local fields, phonons or spin–orbit coupling", "program": "dft", "known_error": "We have no test on magnets, and in our tests on 54 other crystals with direct gaps over 1.2 eV, it missed the refractive index measured below the gap by 3% on average."}, "notes": ["Those differ slightly, which adds to the error of any difference between the runs, and can by itself fail a check.", "HSE06 can hold up moments and open a false gap in a compound that is really a metal, as many with one d electron or a mixed valence are.", "The onsets share the error of HSE06's gap. In our tests on 44 magnetic insulators of 3d metals, HSE06 missed the measured gap, mostly an edge of absorption, by 0.7 eV on average, and was usually too wide.", "Coordinates of k are in the reciprocal axes of the conventional cell.", "The remaining notes are on the crystal's structure and ground state.", "In our tests on oxides, the gap in r²SCAN with a U missed measured ones by 0.5 eV on average, and was about as often too wide as too narrow.", "r²SCAN+U can choose the wrong magnetic order, or give one to a crystal that really has none."], "caution": "Some of these results are doubtful; see the notes after them.", "values": {"refractive_index_at_long_wavelengths": 3.29, "electronic_permittivity": 10.8, "refractive_index_at_589_nm": 1.97, "refractive_index_at_589_nm_by_polarisation": {"nearly perpendicular to the bc plane": 1.78, "along b": 1.97, "at 7° from c": 2.13}, "birefringence_at_long_wavelengths": 0.734, "birefringence_at_589_nm": 0.355, "abbe_number": null, "onset_of_direct_absorption_at_1_per_μm_eV": 0.74, "onset_above_band_gap_eV": 0.12, "onset_of_direct_absorption_at_10_per_μm_eV": 0.93, "direct_absorption_at_589_nm_per_μm": 17, "efficiency_of_an_ideal_solar_cell_0.5_μm_thick_by_direct_absorption_percent": 18.6}, "structure": {"cell": {"a": 16.565, "b": 5.518, "c": 6.771, "beta": 105.74}, "sites": [["Sr", "2a", 0, 0, 0], ["Sr", "4i", 0.2039, 0, 0.8058], ["Sr", "4i", 0.3946, 0, 0.6026], ["Fe", "4i", 0.2032, 0, 0.2982], ["Fe", "4i", 0.3985, 0, 0.0901], ["Mo", "2c", 0, 0, 0.5], ["O", "2b", 0, 0.5, 0], ["O", "4f", 0.25, 0.25, 0.5], ["O", "4i", 0.0987, 0, 0.4086], ["O", "4i", 0.304, 0, 0.1988], ["O", "8j", 0.0469, 0.2447, 0.6961], ["O", "8j", 0.1495, 0.2461, 0.1025]], "relaxed_in": "r²SCAN+U (U = 2.5 eV on Fe and 2.7 eV on Mo)", "starting_structure": "a calculated one from the Materials Project"}, "ground_state": {"method": "r²SCAN+U", "program": "dft", "energy_above_hull_meV_per_atom": 11, "magnetic_order": "ferrimagnetic", "kind_of_order_is_decided_in_this_method": false}, "notes_on_the_results": {"notes": ["Every transition is moved up by 0.47 eV, which makes the least direct gap 0.74 eV, as in HSE06. The band gap in HSE06 is 0.62 eV, and without phonons nothing is absorbed between the two.", "The transition across r²SCAN+U's least direct gap, at a point near k = (0, 0.2, 0), is weak: its Kane energy 2|p|²/m is 0.63 eV, as a mean over polarisations. The first transition at that point whose mean Kane energy is 1 eV or more lies 2.93 eV higher.", "The polarisations' onsets lie close together: their spread, from where one reaches 1 per μm to where all do, is 0.04 eV.", "Up to 8 eV, the mean ε₂, smoothed, has peaks of 12 at 1.1 eV, 7.7 at 3.9 eV and 1.5 at 7.2 eV.", "Light of 589 nm lies above the direct gap, so the index there is the real part of a complex one, which we haven't tested and which can change fast with the wavelength. The mean index rises by 0.1285 from 656 to 486 nm, for an Abbe number of 7.5, which doesn't count, since the crystal absorbs at or near those wavelengths.", "Sunlight (AM1.5G) offers 61.6 mA/cm² above the band gap of 0.62 eV, of which a film 500 nm thick on a mirror, with no reflection at its front, absorbs 58.2 by direct transitions. With only the radiative loss of a perfect absorber with that gap, a film's efficiency would be 18.6%. That is as uncertain as the absorption near the edge.", "The shift exceeds the gap that it corrects, so the strength of the absorption near the edge is uncertain. Where that absorption is strong, the index is uncertain too, even at long wavelengths. In a magnet one shift for all transitions is crude, and those within an ion's own shell, which colour many such crystals, are missing. Its magnetic order, with its orbitals, has less symmetry than the given structure, and so adds to any difference between polarisations. Domains, or warmth, would average that part out.", "The remaining notes are on the crystal's structure and ground state.", "The magnetic order is undecided, since the lowest states are too close to rank with confidence.", "In its magnetic order, a distortion shifts atoms by up to 0.08 Å, which is averaged out in the structure that is given."]}, "run_times": {"this_property": ["HSE06 single point with band energies, 3 runs (25 atoms, 36 k-points, spin-polarised): from 4.0 min (bands at 15 k-points) to 5.4 min (bands at 8 k-points) on 16 vCPUs (AMD EPYC), summing to 14 min.", "PBEsol+U single point, 6 runs (25 atoms, 9 k-points, spin-polarised): 20 to 25 s each on 4 vCPUs (AMD EPYC), summing to 2.3 min.", "PBEsol+U search for the lowest filling of the orbitals (25 atoms, 9 k-points, spin-polarised, light settings): 25 s on 4 vCPUs (AMD EPYC).", "HSE06 single point with band energies (25 atoms, 36 k-points, bands at 8 k-points, spin-polarised): 9.7 min on 16 vCPUs (AMD EPYC).", "r²SCAN+U single point with independent-particle optics, 2 runs (25 atoms, 147 k-points, spin-polarised): 1.9 min (1 k-point for the optics, 79 empty bands) and 42 min (118 empty bands) on 16 vCPUs (AMD EPYC).", "Together these used 18 vCPU-hours."]}}